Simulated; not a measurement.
{"title": "First ligand exchange, on β-Si₃N₄(0001) with 6.0 NH₂ and 6.0 NH per nm²: SiHCl₃ binds at N–H and loses H as H₂", "sort": "first ligand exchange", "process": "Steps of this sort occur in a precursor's half-cycle of atomic layer deposition. These molecules and this surface are one of many combinations that were calculated for comparison, and need not be a working process.", "equation": "N–H* + SiHCl₃ → N–SiCl₃* + H₂", "notation": "A star marks what is bound to the surface.", "surface": "β-Si₃N₄(0001) with 6.0 NH₂ and 6.0 NH per nm²", "molecules": ["SiHCl₃, trichlorosilane (TCS)", "H₂, hydrogen"], "series": [{"series": "on several surfaces: SiHCl₃ binds at X–H and loses H as H₂", "what_changes": "the surface", "here": "β-Si₃N₄(0001) with 6.0 NH₂ and 6.0 NH per nm²"}, {"series": "on β-Si₃N₄(0001) with 6.0 NH₂ and 6.0 NH per nm²: SiCl₃L binds at N–H and loses L as HL", "what_changes": "the ligand L", "here": "H"}, {"series": "on β-Si₃N₄(0001) with 6.0 NH₂ and 6.0 NH per nm²: a precursor of Si binds at N–H and loses H as H₂", "what_changes": "the rest of the precursor", "here": "SiHCl₃"}, {"series": "on β-Si₃N₄(0001) with 6.0 NH₂ and 6.0 NH per nm²: SiHCl₃ binds at N–H and loses L as HL", "what_changes": "which ligand L reacts", "here": "H"}], "method": {"slab": "The slab was cut from the bulk crystal, with five atomic planes. Its lowest layers are held at the bulk's places, and their cut bonds are capped with H. Its top was annealed with the learned potential PET-MAD-S 1.6, and r²SCAN+rVV10 then chose among several forms. The cell has r²SCAN+rVV10's own lattice constants. The crystal's own narrow channels run straight through the slab, to its held back. For this record DFT relaxed all but the 60 held atoms of the slab's 159 (Si₄₅N₆₉H₄₅), in a periodic cell of 13.16 by 13.16 Å at 120° (1.50 nm²) that is 27.5 Å high. Any DFT that went into making the slab beforehand, as for its lattice constants, was done in our DFT code, another plane-wave PAW code.", "dft": "Plane-wave PAW DFT in VASP 6.6.1, with a cutoff of 500 eV, the Γ point alone, Gaussian smearing of 0.01 eV and a dipole correction. Each gas is one molecule in a box, at the same cutoff. The PAW datasets are VASP's Cl_h, H_GW, N_GW_new and Si, whose projectors are applied in real space on slabs. Structures were converged on r²SCAN+rVV10's own forces, to 0.03 eV/Å unless a doubt says otherwise, by our optimiser, in which a learned potential only chooses the next point. Each energy is then a single point from a fresh start, with its total moment held at a whole number. Where a closed shell on a slab had orbitals that polarise easily, or a narrow gap, a start with opposed moments was tried too, and a triplet if that won, if the gap was narrow or, in r²SCAN+rVV10, if one atom had filled and empty levels close together. A molecule with a small gap was tried at other total moments. Other methods began from r²SCAN+rVV10's moments, and on a slab kept an open shell's total. The lowest state is given, and that search can miss a lower one. The values in HSE06-D3(BJ), rev-vdW-DF2 and RPBE are such single points on r²SCAN+rVV10's structures, and not those methods' own minima or saddles. RPBE has no dispersion term, so can put a state that dispersion binds, as it does a large adsorbed molecule, far too high. Short launches in RPBE start each run, seed its spins, and print the charges of r²SCAN+rVV10's orbitals, which they then hold still. Their energies and forces, of which VASP can warn, aren't used.", "search": "Paths were searched with the potential PET-MAD (PET-MAD-S 1.6, learned from r²SCAN without spin), with D3(BJ) added. From 4 choices of reacting atoms it relaxed 208 poses with the bonds half made, tried to climb from 32 of them to saddles, and drove the bonds from 20 other starts, and found 34 paths, repeats included. The choices were of these sorts: at an NH₂ bonded to one Si, with that group's own hydrogen; at an NH bonded to two Si, with that group's own hydrogen; at an NH₂ bonded to one Si, whose proton is passed on by an NH bonded to two Si; at an NH bonded to two Si, whose proton is passed on by an NH₂ bonded to one Si. A second learned potential made 156 further searches for saddles and relaxed 200 poses of the adsorbed gas. 5 of the lowest paths were then tried in DFT. The record gives one that runs downhill from the gas if there is one, and otherwise the lowest, preferring those without side reactions. Each saddle has a negative curvature in DFT, and was followed down on both sides. A lower path, or another reaction altogether, may exist. Any barrier between the gas and the path's start wasn't searched for in DFT.", "clusters": "A value “on a cluster” is the slab's in HSE06-D3(BJ), plus the named method's less HSE06-D3(BJ)'s on H12Cl3N3Si4, which is cut from each structure around the reacting atoms, with H on its 8 cut bonds. A gas is its own cluster. Those runs are PySCF's, all-electron and scalar-relativistic (X2C), with density fitting and no counterpoise correction. The functionals are in x2c-TZVPPall with added diffuse functions, and the VV10 and rVV10 terms are evaluated on densities that were converged without them. CCSD(T) is on restricted Hartree–Fock orbitals in x2c-TZVPPall, with a frozen core, and without the empty natural orbitals that MP2 and HSE06 hardly fill. MP2 adds those orbitals and the step to x2c-QZVPPall with diffuse functions, without extrapolating. Whatever the cluster leaves out, such as most of a molecule's binding by dispersion, stays the hybrid's. As a test of the cut, the change from r²SCAN+rVV10 to HSE06-D3(BJ) in the barrier differs by 0.04 eV between cluster and slab, or 3% of that value. In six other cases, ωB97M-V's values on a cluster lay a mean 0.07 eV (6%) from its values on the whole slab in our DFT code, mostly binding more, and 0.19 eV (25%) for one adsorption.", "zero_point_terms": "They are harmonic, from the vibrations of 13 atoms at and around the reacting bonds, with all the others held. Each is for r²SCAN+rVV10's own states, and needn't suit a method whose value is between others. DFT's are from central differences of 0.03 Å, which soften the turning of an X–H, so that a free H₂'s or HF's reads up to about 200i cm⁻¹. "}, "known_errors": ["This sort of step missed our check against measurements. Against 4 measured apparent activation energies, of silanes with silica's OH and of water with Al–CH₃, with zero-point terms added, r²SCAN+rVV10 was off by 0.27 eV on average (31% of their mean size), and too low in 2. On the same structures the error was 0.26 eV (30%) in HSE06-D3(BJ), 0.28 eV (33%) in rev-vdW-DF2, 0.48 eV (56%) in RPBE. Of 5 differences over 0.3 eV between those cases, r²SCAN+rVV10 had the right sign in 3, and was off by 0.45 eV (55%) on average. One reference was measured in supercritical CO₂, and one is our slope through two measured rates. No barrier of a metal precursor, or on a nitride, was checked. As a rough test of energies, one molecule's ligand exchanges in r²SCAN+rVV10 released this share of a whole cycle's measured heat, which includes the film's condensation: 72% for Al₂O₃. These checks, and any counts of repeated searches, are from calculations in our DFT code, another code. On our DFT code's structures for 81 cases, VASP's barriers and energies differed from that code's by a mean 0.016 eV in r²SCAN+rVV10 (1.4% of their mean size), by 0.009 eV or less in HSE06-D3(BJ) and RPBE (under 1%), and by 0.031 eV in rev-vdW-DF2 (3%). In the 38 quickest of 64 cases that were repeated whole, r²SCAN+rVV10's values differed by a median 0.013 eV (1%). But three of those searches ended with another path or site, and had values up to fourfold, or 1.5 eV, apart.", "In 97 random steps of this kind, searched with one potential, a second search with twice the tries found a path more than 0.1 eV lower, or one with no barrier, in 16, where barriers averaged 0.9 eV. Three slower ones hadn't ended, and neither search can find a mechanism that wasn't among its routes.", "In our DFT code, a finer k-mesh moved barriers and reaction energies by under 0.01 eV on average (under 1%), and by 0.17 eV at most.", "Energies are electronic ones, extrapolated to no smearing, with no zero-point, thermal or entropy terms and no spin–orbit coupling. They hold for this slab and coverage, and the slab's size wasn't varied for this case."], "reacting_bonds": {"site_and_mechanism": "at an NH₂ bonded to one Si, whose proton is passed on by an NH bonded to two Si", "bonds_to_form": ["H128–H161", "Si160–N134", "H140–N104"], "bonds_to_break": ["N104–H128", "Si160–H161", "N134–H140"]}, "outcome": "Two saddles were found on the path.", "values": [{"quantity": "barrier", "definition": "The energy of saddle 2 less that of the adsorbed complex. It's the path's largest rise from a minimum to a later saddle. The path itself starts 0.16 eV above the latter, and no barrier between those two was calculated.", "eV": {"r²SCAN+rVV10": 1.28, "CCSD(T) on a cluster": 1.49, "HSE06-D3(BJ)": 1.28, "rev-vdW-DF2": 1.22, "RPBE": 1.37, "ωB97M-V on a cluster": 1.48}, "agreement": "The slab's 3 methods with dispersion span 0.06 eV, or 5% of r²SCAN+rVV10's value.", "zero_point_term_to_add_eV": {"r²SCAN+rVV10": -0.11}}, {"quantity": "saddle's energy from the gas", "definition": "The energy of saddle 2 less that of the reactants apart. It's negative where the saddle lies below the gas's level.", "eV": {"r²SCAN+rVV10": 0.63, "CCSD(T) on a cluster": 0.8, "HSE06-D3(BJ)": 0.54, "rev-vdW-DF2": 0.67, "RPBE": 1.79, "ωB97M-V on a cluster": 0.76}, "agreement": "The slab's 3 methods with dispersion agree on the sign, and span 0.13 eV, or 21% of r²SCAN+rVV10's value. RPBE, without dispersion, has the same sign as r²SCAN+rVV10.", "zero_point_term_to_add_eV": {"r²SCAN+rVV10": -0.08}}, {"quantity": "reverse barrier", "definition": "The energy of saddle 2 less that of the path's end. It's the largest such rise on the way back from the path's end.", "eV": {"r²SCAN+rVV10": 1.81, "CCSD(T) on a cluster": 2.07, "HSE06-D3(BJ)": 1.81, "rev-vdW-DF2": 1.81, "RPBE": 2.06, "ωB97M-V on a cluster": 2.0}, "agreement": "The slab's 3 methods with dispersion span 0.00 eV, or 0% of r²SCAN+rVV10's value.", "zero_point_term_to_add_eV": {"r²SCAN+rVV10": 0.11}}, {"quantity": "largest rise", "definition": "Each method's own largest rise from one state to a later one, between the reactants and the products, among the states that it calculated. In r²SCAN+rVV10 it's from the adsorbed complex to saddle 2.", "eV": {"r²SCAN+rVV10": 1.28, "CCSD(T) on a cluster": 1.49, "HSE06-D3(BJ)": 1.28, "rev-vdW-DF2": 1.22, "RPBE": 1.79, "ωB97M-V on a cluster": 1.48}, "agreement": "The slab's 3 methods with dispersion span 0.06 eV, or 5% of r²SCAN+rVV10's value.", "zero_point_term_to_add_eV": {"r²SCAN+rVV10": -0.11}}, {"quantity": "adsorption energy", "definition": "The energy of the adsorbed complex less that of the reactants apart. It's negative where the gas binds, before it reacts. Only places near the reacting sites were searched.", "eV": {"r²SCAN+rVV10": -0.65, "CCSD(T) on a cluster": -0.69, "HSE06-D3(BJ)": -0.74, "rev-vdW-DF2": -0.55, "RPBE": 0.42, "ωB97M-V on a cluster": -0.72}, "agreement": "The slab's 3 methods with dispersion agree on the sign, and span 0.19 eV, or 29% of r²SCAN+rVV10's value. RPBE, without dispersion, has the opposite sign to r²SCAN+rVV10.", "zero_point_term_to_add_eV": {"r²SCAN+rVV10": 0.03}}, {"quantity": "reaction energy", "definition": "The energy of the products apart less that of the reactants apart. It's negative where the step releases energy. The surface after was relaxed from this path's end, and may not be in its lowest form.", "eV": {"r²SCAN+rVV10": -1.12, "CCSD(T) on a cluster": -1.19, "HSE06-D3(BJ)": -1.19, "rev-vdW-DF2": -1.06, "RPBE": -0.28, "ωB97M-V on a cluster": -1.16}, "agreement": "The slab's 3 methods with dispersion agree on the sign, and span 0.13 eV, or 12% of r²SCAN+rVV10's value. RPBE, without dispersion, has the same sign as r²SCAN+rVV10.", "zero_point_term_to_add_eV": {"r²SCAN+rVV10": -0.22}}, {"quantity": "reaction energy before anything leaves", "definition": "The energy of the path's end less that of the reactants apart.", "eV": {"r²SCAN+rVV10": -1.18, "CCSD(T) on a cluster": -1.27, "HSE06-D3(BJ)": -1.28, "rev-vdW-DF2": -1.14, "RPBE": -0.27, "ωB97M-V on a cluster": -1.24}, "agreement": "The slab's 3 methods with dispersion agree on the sign, and span 0.14 eV, or 12% of r²SCAN+rVV10's value. RPBE, without dispersion, has the same sign as r²SCAN+rVV10.", "zero_point_term_to_add_eV": {"r²SCAN+rVV10": -0.19}}, {"quantity": "desorption energy of what leaves", "definition": "The energy of the products apart less that of the path's end. It includes the surface's relaxation afterwards, and no barrier to it was searched for.", "eV": {"r²SCAN+rVV10": 0.07, "CCSD(T) on a cluster": 0.07, "HSE06-D3(BJ)": 0.08, "rev-vdW-DF2": 0.07, "RPBE": -0.02, "ωB97M-V on a cluster": 0.08}, "agreement": "The slab's 3 methods with dispersion agree on the sign, and span 0.01 eV.", "zero_point_term_to_add_eV": {"r²SCAN+rVV10": -0.03}}], "rate_constants": {"about": "log₁₀ of rates in s⁻¹ over one saddle at one site, by harmonic transition-state theory. Each takes its method's energies, and r²SCAN+rVV10's quantum vibrations of the atoms that the zero-point terms cover, with those under 50 cm⁻¹ raised to that. The spread is that of the methods with dispersion. It isn't the whole error, since tunnelling, other paths, anharmonic motion and the other atoms' entropy are left out. None is given where a barrier is too low for the theory, or from a molecule that the method binds by under 3kT. They haven't been checked against measurements, and aren't rates of growth or etching.", "tables": [{"of": "From the gas over saddle 2. It's for a free site and an ideal gas at 1 Torr, and holds while adsorbed molecules mostly desorb again. None is given where they would mostly fill the site.", "rates": [{"celsius": 100, "log10_per_second": {"r²SCAN+rVV10": -7.7, "CCSD(T) on a cluster": -10.0, "HSE06-D3(BJ)": -6.4, "rev-vdW-DF2": -8.2, "RPBE": -23.4, "ωB97M-V on a cluster": -9.5}, "spread_in_decades": 3.6}, {"celsius": 200, "log10_per_second": {"r²SCAN+rVV10": -6.0, "CCSD(T) on a cluster": -7.8, "HSE06-D3(BJ)": -5.0, "rev-vdW-DF2": -6.4, "RPBE": -18.4, "ωB97M-V on a cluster": -7.5}, "spread_in_decades": 2.8}, {"celsius": 300, "log10_per_second": {"r²SCAN+rVV10": -4.9, "CCSD(T) on a cluster": -6.4, "HSE06-D3(BJ)": -4.1, "rev-vdW-DF2": -5.3, "RPBE": -15.1, "ωB97M-V on a cluster": -6.1}, "spread_in_decades": 2.3}, {"celsius": 400, "log10_per_second": {"r²SCAN+rVV10": -4.1, "CCSD(T) on a cluster": -5.4, "HSE06-D3(BJ)": -3.4, "rev-vdW-DF2": -4.4, "RPBE": -12.8, "ωB97M-V on a cluster": -5.1}, "spread_in_decades": 2.0}]}, {"of": "From the adsorbed complex over saddle 2. The molecule can desorb instead, so this doesn't rank gases by how readily they react.", "rates": [{"celsius": 100, "log10_per_second": {"r²SCAN+rVV10": -3.8, "CCSD(T) on a cluster": -6.7, "HSE06-D3(BJ)": -3.8, "rev-vdW-DF2": -3.1, "RPBE": null, "ωB97M-V on a cluster": -6.6}, "spread_in_decades": 3.6}, {"celsius": 200, "log10_per_second": {"r²SCAN+rVV10": -0.5, "CCSD(T) on a cluster": -2.8, "HSE06-D3(BJ)": -0.5, "rev-vdW-DF2": 0.1, "RPBE": null, "ωB97M-V on a cluster": -2.7}, "spread_in_decades": 2.9}, {"celsius": 300, "log10_per_second": {"r²SCAN+rVV10": 1.6, "CCSD(T) on a cluster": -0.3, "HSE06-D3(BJ)": 1.6, "rev-vdW-DF2": 2.1, "RPBE": null, "ωB97M-V on a cluster": -0.2}, "spread_in_decades": 2.4}, {"celsius": 400, "log10_per_second": {"r²SCAN+rVV10": 3.1, "CCSD(T) on a cluster": 1.5, "HSE06-D3(BJ)": 3.1, "rev-vdW-DF2": 3.5, "RPBE": null, "ωB97M-V on a cluster": 1.6}, "spread_in_decades": 2.0}]}]}, "notes": ["A separate search over sites and conformers found no product of this equation alone that lies more than 0.05 eV below this path's.", "HSE06-D3(BJ)'s exact exchange is on VASP's coarser grid (PRECFOCK = Fast). "], "states": {"about": "All of these are r²SCAN+rVV10's, unless a key names another method. An atom's number is its place in the cell, and a bonded neighbour is any atom within about 1.3 times the sum of the covalent radii, which at a saddle can be a mere contact. Energies count from the surface before the step, with any arriving gas far away. An imaginary wavenumber is from DFT's curvature along a direction that the optimiser's model gave, so its size is roughly a lower limit. Stiff vibrations are the harmonic ones above 1300 cm⁻¹, of the atoms around the reacting bonds alone. A slab's gap and edges are those of the whole thin slab at its k-points, surface states and underside included, so they aren't the material's own. Where a molecule has no bound empty level, its LUMO is a state of its box. The dipole is the whole cell's, and is positive where its positive end is on top. Bader's charges are from VASP's smooth valence density, in basins that critic2 found, and in tests lay up to 0.23 e from those of our DFT code (about 6% of Si's, and 10% of H's). ", "in_order": [{"state": "the surface before the step", "is": "a minimum", "lengths_Å": {"H140–N104": 2.24, "N104–H128": 1.02, "N134–H140": 1.01}, "stiff_vibrations_per_cm": [1527, 3393, 3502, 3602], "bonded_neighbours_Å": {"N104": "H128 1.02, Si68 1.71, Si91 1.71", "H128": "N104 1.02", "N134": "H140 1.01, H137 1.01, Si86 1.73", "H140": "N134 1.01"}, "bader_charges_e": {"N104": -2.02, "H128": 0.47, "N134": -1.65, "H140": 0.47}, "gap_eV": {"r²SCAN+rVV10": 3.7, "HSE06-D3(BJ)": 4.14}, "band_edges_from_the_vacuum_eV": {"r²SCAN+rVV10": {"highest_filled": -4.24, "lowest_empty": -0.54}, "HSE06-D3(BJ)": {"highest_filled": -4.87, "lowest_empty": -0.73}}, "dipole_e_Å": 0.75}, {"state": "the arriving gas", "is": "a molecule of SiHCl₃", "lengths_Å": {"Si160–H161": 1.47}, "stiff_vibrations_per_cm": [2300], "bonded_neighbours_Å": {"Si160": "H161 1.47, Cl163 2.03, Cl164 2.03, Cl162 2.03", "H161": "Si160 1.47"}, "bader_charges_e": {"Si160": 2.83, "H161": -0.61}, "homo_lumo_gap_eV": {"r²SCAN+rVV10": 7.49, "HSE06-D3(BJ)": 8.24}}, {"state": "the adsorbed complex", "is": "a minimum off the path, the lowest that was found with the gas whole, which may lie at another site", "energy_eV": -0.65, "lengths_Å": {"Si160–H161": 1.45, "Si160–N142": 3.22, "Si160–N153": 3.23}, "stiff_vibrations_per_cm": [1527, 2397, 3434, 3477, 3574], "bonded_neighbours_Å": {"N142": "H148 1.01, H146 1.01, Si88 1.73", "N153": "H159 1.01, H156 1.01, Si93 1.73", "Si160": "H161 1.45, Cl164 2.05, Cl163 2.05, Cl162 2.05", "H161": "Si160 1.45"}, "bader_charges_e": {"N142": -1.66, "N153": -1.66, "Si160": 2.8, "H161": -0.6, "sum over the atoms from the gas": -0.04}, "gap_eV": {"r²SCAN+rVV10": 3.74, "HSE06-D3(BJ)": 4.3}, "dipole_e_Å": 0.36}, {"state": "the path's start", "is": "a minimum", "energy_eV": -0.48, "lengths_Å": {"H128–H161": 2.42, "Si160–N134": 2.01, "H140–N104": 1.83, "N104–H128": 1.03, "Si160–H161": 1.47, "N134–H140": 1.05}}, {"state": "saddle 1", "is": "a saddle", "energy_eV": -0.22, "lengths_Å": {"H128–H161": 2.41, "Si160–N134": 1.81, "H140–N104": 1.26, "N104–H128": 1.04, "Si160–H161": 1.51, "N134–H140": 1.34}, "angles_deg": {"N104–H128–H161": 115, "Si160–H161–H128": 110, "H161–Si160–N134": 91, "H140–N134–Si160": 106, "H128–N104–H140": 97, "N134–H140–N104": 168}, "imaginary_wavenumber_per_cm": 803, "stiff_vibrations_per_cm": [1530, 1606, 2045, 3094, 3426], "bonded_neighbours_Å": {"N104": "H128 1.04, H140 1.26, Si68 1.76, Si91 1.78", "H128": "N104 1.04", "N134": "H137 1.02, H140 1.34, Si86 1.78, Si160 1.81", "H140": "N104 1.26, N134 1.34", "Si160": "H161 1.51, N134 1.81, Cl164 2.11, Cl163 2.14, Cl162 2.24", "H161": "Si160 1.51"}, "bader_charges_e": {"N104": -1.92, "H128": 0.48, "N134": -1.87, "H140": 0.51, "Si160": 2.85, "H161": -0.66}, "gap_eV": {"r²SCAN+rVV10": 4.51, "HSE06-D3(BJ)": 5.0}, "dipole_e_Å": -0.61}, {"state": "intermediate 1", "is": "a minimum", "energy_eV": -0.3, "lengths_Å": {"H128–H161": 2.37, "Si160–N134": 1.77, "H140–N104": 1.07, "N104–H128": 1.05, "Si160–H161": 1.51, "N134–H140": 1.72}}, {"state": "saddle 2", "is": "a saddle", "energy_eV": 0.63, "lengths_Å": {"H128–H161": 0.92, "Si160–N134": 1.71, "H140–N104": 1.03, "N104–H128": 1.47, "Si160–H161": 1.8, "N134–H140": 2.02}, "angles_deg": {"N104–H128–H161": 166, "Si160–H161–H128": 114, "H161–Si160–N134": 86, "H140–N134–Si160": 102, "H128–N104–H140": 86, "N134–H140–N104": 135}, "imaginary_wavenumber_per_cm": 630, "stiff_vibrations_per_cm": [1308, 1437, 2102, 3251, 3447], "bonded_neighbours_Å": {"N104": "H140 1.03, Si68 1.76, Si91 1.77", "H128": "H161 0.92", "N134": "H137 1.02, Si160 1.71, Si86 1.76", "H140": "N104 1.03", "Si160": "N134 1.71, H161 1.80, Cl163 2.07, Cl164 2.09, Cl162 2.14", "H161": "H128 0.92, Si160 1.80"}, "bader_charges_e": {"N104": -1.89, "H128": 0.33, "N134": -1.95, "H140": 0.46, "Si160": 2.89, "H161": -0.44}, "gap_eV": {"r²SCAN+rVV10": 4.06, "HSE06-D3(BJ)": 4.76}, "dipole_e_Å": -0.27}, {"state": "the path's end", "is": "a minimum", "energy_eV": -1.18, "lengths_Å": {"H128–H161": 0.75, "Si160–N134": 1.66, "H140–N104": 1.03, "N104–H128": 5.53, "Si160–H161": 4.25, "N134–H140": 2.82}, "stiff_vibrations_per_cm": [2974, 3284, 4335], "bonded_neighbours_Å": {"N104": "H140 1.03, Si68 1.72, Si91 1.72", "H128": "H161 0.75", "N134": "H137 1.04, Si160 1.66, Si86 1.74", "H140": "N104 1.03", "Si160": "N134 1.66, Cl164 2.05, Cl162 2.05, Cl163 2.05", "H161": "H128 0.75"}, "bader_charges_e": {"N104": -2.0, "H128": -0.04, "N134": -2.07, "H140": 0.47, "Si160": 2.95, "H161": 0.04}, "gap_eV": {"r²SCAN+rVV10": 3.96, "HSE06-D3(BJ)": 4.5}, "dipole_e_Å": 0.23}, {"state": "the surface after the step", "is": "a minimum", "lengths_Å": {"Si160–N134": 1.66, "H140–N104": 1.03, "N134–H140": 2.82}, "stiff_vibrations_per_cm": [2984, 3286], "bonded_neighbours_Å": {"N104": "H140 1.03, Si68 1.72, Si91 1.72", "N134": "H137 1.04, Si160 1.66, Si86 1.74", "H140": "N104 1.03", "Si160": "N134 1.66, Cl164 2.05, Cl162 2.05, Cl163 2.05"}, "bader_charges_e": {"N104": -2.0, "N134": -2.07, "H140": 0.47, "Si160": 2.96}, "gap_eV": {"r²SCAN+rVV10": 3.91, "HSE06-D3(BJ)": 4.44}, "band_edges_from_the_vacuum_eV": {"r²SCAN+rVV10": {"highest_filled": -4.87, "lowest_empty": -0.96}, "HSE06-D3(BJ)": {"highest_filled": -5.5, "lowest_empty": -1.06}}, "dipole_e_Å": 0.24}, {"state": "the leaving gas", "is": "a molecule of H₂", "lengths_Å": {"H128–H161": 0.74}, "stiff_vibrations_per_cm": [4379], "bonded_neighbours_Å": {"H128": "H161 0.74", "H161": "H128 0.74"}, "bader_charges_e": {"H128": -0.02, "H161": 0.02}, "homo_lumo_gap_eV": {"r²SCAN+rVV10": 10.86, "HSE06-D3(BJ)": 11.46}}]}, "structures": {"about": "Positions in Å of the reacting groups and the atoms that hold them, with the vacuum along +z. The slab is periodic in its plane, so two bonded atoms may be printed a cell apart. The minima and saddles are r²SCAN+rVV10's.", "the path's start": "Si68 2.68 7.39 11.55; Si86 1.52 9.84 12.99; Si91 1.14 5.15 13.02; N104 2.19 6.52 12.95; H128 2.99 6.38 13.58; N134 1.73 8.81 14.48; H137 0.87 8.97 15.00; H140 1.63 7.84 14.08; Si160 3.13 8.57 15.90; H161 4.03 8.19 14.80; Cl162 2.60 10.48 16.61; Cl163 4.77 8.37 17.30; Cl164 1.96 7.06 16.73", "saddle 1": "Si68 2.70 7.41 11.52; Si86 1.51 9.81 12.99; Si91 1.13 5.16 13.03; N104 2.21 6.57 12.99; H128 3.07 6.32 13.53; N134 1.68 8.69 14.36; H137 0.73 8.68 14.74; H140 1.85 7.54 13.71; Si160 2.76 8.62 15.80; H161 3.89 8.08 14.96; Cl162 1.13 9.62 16.96; Cl163 4.15 10.02 16.63; Cl164 2.50 6.79 16.82", "saddle 2": "Si68 2.68 7.41 11.54; Si86 1.50 9.84 13.02; Si91 1.14 5.13 13.02; N104 2.10 6.62 13.00; H128 3.05 7.09 14.02; N134 1.59 8.96 14.54; H137 0.73 9.30 14.98; H140 1.43 7.29 13.41; Si160 2.51 8.40 15.87; H161 3.53 7.57 14.63; Cl162 1.26 9.30 17.37; Cl163 4.27 9.34 16.43; Cl164 2.37 6.48 16.67", "the path's end": "Si68 2.68 7.40 11.55; Si86 1.52 9.82 13.01; Si91 1.14 5.15 13.02; N104 2.20 6.51 12.94; H128 6.05 6.43 16.92; N134 1.97 8.84 14.37; H137 1.89 7.84 14.06; H140 3.02 6.35 13.55; Si160 2.07 9.02 16.02; H161 5.73 6.90 16.44; Cl162 0.55 10.13 16.83; Cl163 3.81 9.91 16.66; Cl164 2.02 7.17 16.91"}, "run_times": ["search for the step's paths with the learned potential PET-MAD and D3(BJ) (164 atoms): 9,896 s on 16 vCPUs (AMD EPYC).", "first guesses at the step's saddles with the learned potential PET-MAD and D3(BJ) (164 atoms): 642 s on 16 vCPUs (AMD EPYC).", "searches for saddles and their ends with a learned potential, and not DFT, 3 runs (164 atoms): 30 to 260 s each on one shared H100.", "relaxations with a learned potential, and not DFT, 2 runs (162 to 164 atoms): 24 to 34 s each on one shared H100.", "checks of the proposed structures with the learned potential PET-MAD and D3(BJ), 2 runs (164 atoms): 56 to 666 s each on 8 vCPUs (AMD EPYC).", "search for the lowest product with the learned potential PET-MAD and D3(BJ) (164 atoms): 671 s on 16 vCPUs (AMD EPYC).", "single points of a molecule or a capped cluster in HSE06-D3(BJ), ωB97M-V, r²SCAN+rVV10, in a triple-zeta basis, in PySCF, 3 runs (2 to 17 atoms): 6 to 102 s each on 8 vCPUs (AMD EPYC, Intel Xeon).", "CCSD(T) of a molecule or a capped cluster in a triple-zeta basis, with MP2 in a quadruple-zeta one, in PySCF, 3 runs (2 to 17 atoms): 5 to 192 s each on 8 vCPUs (AMD EPYC, Intel Xeon).", "single points of a molecule or a capped cluster in HSE06-D3(BJ), ωB97M-V, r²SCAN+rVV10, in a triple-zeta basis, in PySCF, 5 runs (20 to 22 atoms): 129 to 182 s each on 16 vCPUs (AMD EPYC, Intel Xeon).", "CCSD(T) of a molecule or a capped cluster in a triple-zeta basis, with MP2 in a quadruple-zeta one, in PySCF, 5 runs (20 to 22 atoms): 1,132 to 1,571 s each on 16 vCPUs (Intel Xeon)."]}